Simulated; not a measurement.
{"formula": "Yb5Au3", "space_group": "I4/mcm", "property": "electric field gradients and quadrupole couplings", "method": {"name": "r²SCAN", "program": "dft", "known_error": "These runs use's own PAW data, which differ from the ground state's."}, "notes": ["The gradients are for atoms at rest. Vzz is the tensor's principal value of largest size. A coupling is the size of eQVzz/h, for the isotope's tabulated quadrupole moment Q (Stone, IAEA, INDC(NDS)-0833, 2021). A site's number counts its element's sites in the structure's order.", "Spin–orbit coupling is left out, which can move the gradients at and beside Yb and Au. In our tests it moved some heavy elements' by next to nothing, and Bi's in Bi₂Se₃ by over half.", "The remaining notes are on the crystal's structure and ground state.", "r²SCAN binds trivalent Yb too weakly, by about 0.6 eV for each Yb atom beyond its usual error, and divalent YbCl₂ by 0.4, in our tests against measurement. It also puts Yb's filled 4f levels too high, which narrows the gap of a compound of divalent Yb or closes it."], "caution": "Some of these results are doubtful; see the notes after them.", "structure": {"cell": {"a": 7.677, "c": 14.061}, "sites": [["Yb", "4c", 0, 0, 0], ["Yb", "16l", 0.1674, 0.6674, 0.1457], ["Au", "4a", 0, 0, 0.25], ["Au", "8h", 0.3679, 0.8679, 0]], "relaxed_in": "r²SCAN", "starting_structure": "a measured one from the Crystallography Open Database"}, "values": {"sites": {"Yb1": {"Vzz_1e21_V_per_m2": null}, "Yb2": {"Vzz_1e21_V_per_m2": null}, "Au1": {"Vzz_1e21_V_per_m2": -8.6, "asymmetry": 0.0, "Vzz_axis": "along c (towards a neighbouring Yb)", "isotope": "197Au", "quadrupole_coupling_size_MHz": 114, "highest_NQR_line_MHz": 56.9}, "Au2": {"Vzz_1e21_V_per_m2": -9.68, "asymmetry": 0.09, "Vzz_axis": "at right angles to c (towards a neighbouring Au)", "isotope": "197Au", "quadrupole_coupling_size_MHz": 128, "highest_NQR_line_MHz": 64.1}}}, "ground_state": {"method": "r²SCAN", "program": "dft", "energy_above_hull_meV_per_atom": 0, "magnetic_order": "none"}, "notes_on_the_results": {"notes": ["In 10²¹ V/m², Vzz comes out as +8.37 (asymmetry 0.00) at Yb1 and +3.06 (asymmetry 0.89) at Yb2. That isn't given as a value, since the f shell may be partly filled, and this calculation can't be relied on for which of its orbitals are filled.", "By Löwdin's projections in the DFT code, Au1's d orbitals hold 9.60 electrons, and dxy + dx²−y² − (dxz + dyz)/2 − dz² is −0.01, with z along the axis of Vzz; Au2's d orbitals hold 9.58 electrons, and dxy + dx²−y² − (dxz + dyz)/2 − dz² is −0.01, with z along the axis of Vzz. These counts move charge from anions to cations, so they compare only between sites with like neighbours, and to about 0.03 electron. A positive imbalance makes Vzz more positive, but uneven p orbitals, which aren't counted, often outweigh it.", "The gradient at Au1 and Au2 is less sure than the known error says. Those of linear gold(I) were 11 to 38% too small, and those of square-planar gold(III) up to 1.9 mm/s off, most of all where the measured one is near zero.", "Where the asymmetry is near 1, Vzz's sign and axis say little."]}, "run_times": {"this_property": ["r²SCAN single point with electric field gradients (16 atoms, 432 k-points): 4.5 min on 4 vCPUs (Intel Xeon).", "r²SCAN single point with electric field gradients on a coarser k-mesh as a check (16 atoms, 245 k-points): 58 s on 4 vCPUs (Intel Xeon).", "r²SCAN single point (16 atoms, 245 k-points): 35 s on 16 vCPUs (AMD EPYC).", "Together these used 31 vCPU-minutes."]}}